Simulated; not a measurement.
{"formula": "TiRu7O16", "space_group": "Immm", "property": "electric field gradients and quadrupole couplings", "method": {"name": "r²SCAN", "program": "dft", "known_error": "In our tests on 74 crystals, none a known magnet or with a U, 83 quadrupole couplings lay typically 10% from the measured ones, but small ones can be far off, and in four salts with nearly degenerate d orbitals Fe's Mössbauer splittings were mostly 1.6 to 3 times too large."}, "notes": ["The gradients are for atoms at rest. Vzz is the tensor's principal value of largest size. A coupling is the size of eQVzz/h, for the isotope's tabulated quadrupole moment Q (Stone, IAEA, INDC(NDS)-0833, 2021). A site's number counts its element's sites in the structure's order.", "The gradients are those of the magnetic state, whose order, uneven filling of the orbitals or slight distortion can give a site a gradient or an asymmetry that the structure's symmetry forbids. Where it makes a site's atoms differ, the largest is given. An NQR line leaves out the hyperfine field of that order, which would split it.", "The remaining notes are on the crystal's structure and ground state.", "Without a U, r²SCAN can turn an insulating oxide or halide with moments into a metal.", "r²SCAN can give a metal moments that are too large, or that the real one lacks, and can choose the wrong order."], "caution": "Some of these results are doubtful; see the notes after them.", "values": {"sites": {"Ti": {"Vzz_1e21_V_per_m2": 2.76, "asymmetry": 0.64, "Vzz_axis": "along b", "isotope": "49Ti", "quadrupole_coupling_size_MHz": 16.5, "highest_NQR_line_MHz": 3.38}, "Ru1": {"Vzz_1e21_V_per_m2": 12.0, "asymmetry": 0.48, "isotope": "101Ru", "quadrupole_coupling_size_MHz": 134, "highest_NQR_line_MHz": 38.5}, "Ru2": {"Vzz_1e21_V_per_m2": 8.91, "asymmetry": 0.28, "isotope": "101Ru", "quadrupole_coupling_size_MHz": 99.1, "highest_NQR_line_MHz": 29.3}, "Ru3": {"Vzz_1e21_V_per_m2": 8.33, "asymmetry": 0.87, "isotope": "101Ru", "quadrupole_coupling_size_MHz": 92.6, "highest_NQR_line_MHz": 25.0}, "Ru4": {"Vzz_1e21_V_per_m2": 9.83, "asymmetry": 0.54, "isotope": "101Ru", "quadrupole_coupling_size_MHz": 109, "highest_NQR_line_MHz": 31.2}, "O1": {"Vzz_1e21_V_per_m2": -5.35, "asymmetry": 0.46, "isotope": "17O", "quadrupole_coupling_size_MHz": 3.31, "highest_NQR_line_MHz": 0.957}, "O2": {"Vzz_1e21_V_per_m2": -5.55, "asymmetry": 0.41, "isotope": "17O", "quadrupole_coupling_size_MHz": 3.44, "highest_NQR_line_MHz": 1.0}, "O3": {"Vzz_1e21_V_per_m2": -5.07, "asymmetry": 0.39, "isotope": "17O", "quadrupole_coupling_size_MHz": 3.14, "highest_NQR_line_MHz": 0.914}, "O4": {"Vzz_1e21_V_per_m2": 5.59, "asymmetry": 0.61, "isotope": "17O", "quadrupole_coupling_size_MHz": 3.46, "highest_NQR_line_MHz": 0.978}, "O5": {"Vzz_1e21_V_per_m2": -5.02, "asymmetry": 0.38, "isotope": "17O", "quadrupole_coupling_size_MHz": 3.11, "highest_NQR_line_MHz": 0.908}}}, "structure": {"cell": {"a": 6.401, "b": 6.406, "c": 12.325}, "sites": [["Ti", "2a", 0, 0, 0], ["Ru", "2c", 0.5, 0.5, 0], ["Ru", "4i", 0, 0, 0.2483], ["Ru", "4j", 0.5, 0, 0.126], ["Ru", "4j", 0.5, 0, 0.3744], ["O", "4e", 0.3061, 0, 0], ["O", "4f", 0.1958, 0.5, 0], ["O", "8l", 0, 0.1962, 0.374], ["O", "8l", 0, 0.1973, 0.1222], ["O", "8m", 0.3018, 0, 0.2499]], "relaxed_in": "r²SCAN", "starting_structure": "an ordered model of a disordered alloy, made by putting other elements into a structure from the Materials Project or the Crystallography Open Database and relaxing it with the learned potential PET-OMat"}, "ground_state": {"method": "r²SCAN", "program": "dft", "energy_above_hull_meV_per_atom": 22, "magnetic_order": "ferrimagnetic"}, "notes_on_the_results": {"notes": ["At Ru1, Ru2, Ru3, Ru4, O1, O2, O3, O4 and O5, a coarser mesh of k-points may change the gradient by up to a quarter, or by 0.04 × 10²¹ V/m² where it is small.", "Where the asymmetry is near 1, Vzz's sign and axis say little.", "The remaining notes are on the crystal's structure and ground state.", "The ground state leaves out spin–orbit coupling, which is strong on Ru, and can change or remove the moments, and with them the order and any gap."]}, "run_times": {"this_property": ["r²SCAN single point with electric field gradients, 2 runs (24 atoms, spin-polarised): 52 s (360 k-points) and 95 s (720 k-points) on 16 vCPUs (AMD EPYC)."]}}